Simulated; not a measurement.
{"formula": "AgCuF4", "space_group": "I4/mcm", "property": "spin–orbit splittings at the band edges", "method": {"name": "r²SCAN with spin–orbit coupling", "program": "dft", "known_error": "In our tests on 11 semiconductors with no atom heavier than tellurium, r²SCAN's split-off energies were typically 5% under the measured ones (in Carrier and Wei, arXiv:cond-mat/0403409), while its gaps are usually too narrow, and its spin splittings have had only one test against measurement (Sakano et al., arXiv:1205.3005)."}, "notes": ["The bands, and so the gap, were made self-consistent with spin–orbit coupling, with no atom moved.", "The crystal has an inversion, which with time reversal keeps every level twofold, so no band's spins are split.", "Coordinates of k are in the reciprocal axes of the conventional cell."], "caution": "The crystal's structure or ground state is in some doubt; see the notes after the results.", "values": {"r²SCAN_gap_without_the_coupling_eV": 0.24, "r²SCAN_gap_with_the_coupling_eV": 0.24, "valence_top_at": "zone-boundary point k = (0.5, 0.5, 0)", "conduction_bottom_at": "Γ", "valence_spin_splitting_meV": 0, "valence_spin_splitting_coefficient_α_eV_Å": 0, "conduction_spin_splitting_meV": 0, "conduction_spin_splitting_coefficient_α_eV_Å": 0}, "structure": {"cell": {"a": 5.409, "c": 10.406}, "sites": [["Ag", "4a", 0, 0, 0.25], ["Cu", "4d", 0, 0.5, 0], ["F", "16l", 0.1672, 0.6672, 0.1203]], "relaxed_in": "r²SCAN", "starting_structure": "a calculated one from the Open Quantum Materials Database"}, "ground_state": {"method": "r²SCAN", "program": "dft", "energy_above_hull_meV_per_atom": 48, "magnetic_order": "none"}, "notes_on_the_results": {"notes": ["Without the coupling, neither edge is a threefold level that lies clear of the other bands, so no split-off energy is given.", "The remaining notes are on the crystal's structure and ground state.", "In r²SCAN, a gap as narrow as this crystal's is often half the real one, or less."]}, "run_times": {"this_property": ["r²SCAN+SOC single point with band energies (12 atoms, 5×5×5 k-mesh, with a search for the band edges over many further k-points): 11 s on 16 vCPUs (AMD EPYC)."]}}